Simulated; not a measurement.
{"formula": "Na5GaPb2", "space_group": "P2_1/m", "property": "electric field gradients and quadrupole couplings", "method": {"name": "r²SCAN", "program": "dft", "known_error": "In our tests on 74 crystals, 83 quadrupole couplings of various elements lay typically 10% from the measured ones, and within 25% four times in five, though small ones can be far off."}, "notes": ["The gradients are for atoms at rest. Vzz is the tensor's principal value of largest size. A coupling is the size of eQVzz/h, for the isotope's tabulated quadrupole moment Q (Stone, IAEA, INDC(NDS)-0833, 2021). A site's number counts its element's sites in the structure's order.", "Spin–orbit coupling is left out, which can move the gradients at and beside Pb. In our tests it moved some heavy elements' by next to nothing, and Bi's in Bi₂Se₃ by over half.", "We haven't compared a gradient at Pb1 and Pb2 with measurement, so the known error doesn't cover it.", "The remaining notes are on the crystal's structure and ground state.", "Without spin–orbit coupling, the gap in r²SCAN of a compound of Pb, Bi or Po can be far wider than the real one, as it is in PbTe and Bi₂Te₃.", "With spin–orbit coupling a gap in r²SCAN is usually too narrow, so it needn't be nearer the real one than the gap without."], "caution": "Some of these results are doubtful; see the notes after them.", "values": {"sites": {"Na1": {"Vzz_1e21_V_per_m2": 1.26, "asymmetry": 0.7, "isotope": "23Na", "quadrupole_coupling_size_MHz": 3.16, "highest_NQR_line_MHz": 1.7}, "Na2": {"Vzz_1e21_V_per_m2": 1.13, "asymmetry": 0.25, "isotope": "23Na", "quadrupole_coupling_size_MHz": 2.85, "highest_NQR_line_MHz": 1.44}, "Na3": {"Vzz_1e21_V_per_m2": -0.57, "asymmetry": 0.54, "isotope": "23Na", "quadrupole_coupling_size_MHz": 1.44, "highest_NQR_line_MHz": 0.753}, "Ga": {"Vzz_1e21_V_per_m2": -13.9, "asymmetry": 0.06, "Vzz_axis": "towards a neighbouring Pb", "isotope": "69Ga", "quadrupole_coupling_size_MHz": 57.6, "highest_NQR_line_MHz": 28.8}, "Pb1": {"Vzz_1e21_V_per_m2": 10.9, "asymmetry": 0.94}, "Pb2": {"Vzz_1e21_V_per_m2": 14.0, "asymmetry": 0.7}}}, "structure": {"cell": {"a": 5.872, "b": 9.691, "c": 8.839, "beta": 97.66}, "sites": [["Na", "2e", 0.0816, 0.25, 0.4731], ["Na", "4f", 0.1833, 0.5767, 0.8946], ["Na", "4f", 0.4117, 0.5741, 0.3058], ["Ga", "2e", 0.3099, 0.25, 0.098], ["Pb", "2e", 0.0759, 0.25, 0.8274], ["Pb", "2e", 0.5611, 0.25, 0.3637]], "relaxed_in": "r²SCAN", "starting_structure": "a guess, made by putting other elements into another crystal's structure, and relaxing or resizing it with learned potentials"}, "ground_state": {"method": "r²SCAN", "program": "dft", "energy_above_hull_meV_per_atom": 36, "magnetic_order": "none"}, "notes_on_the_results": {"notes": ["By Löwdin's projections, Ga's p orbital along the axis of Vzz holds 0.80 electrons, and the two across it 0.74 each on average. These counts move charge from anions to cations, so they compare only between sites with like neighbours, and to about 0.03 electron. In our tests an imbalance of under 0.2 electron followed the gradient poorly.", "Where the asymmetry is near 1, Vzz's sign and axis say little."]}, "run_times": {"this_property": ["r²SCAN single point with electric field gradients (16 atoms, 84 k-points): 10 s on 16 vCPUs (Intel Xeon).", "r²SCAN single point (16 atoms, 84 k-points): 16 s on 16 vCPUs (Intel Xeon).", "Together these used 6.9 vCPU-minutes."]}}